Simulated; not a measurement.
{"formula": "LaMgAuZn2", "space_group": "Imm2", "property": "optical response and colour of a metal", "method": {"name": "r²SCAN", "program": "dft", "known_error": "In our tests on 21 metals, its reflectance near 633 nm missed the measured one by 4 percentage points in the median, but by 19 to 28 in copper, TiN and AuAl₂, and in an earlier test by 38 in VN."}, "notes": ["The spectrum is that of independent particles, without local fields or spin–orbit coupling. The free electrons' damping isn't calculated, but taken as 0.1 eV. The transitions between bands are smeared by 0.1 eV, and their lifetimes, which would smooth peaks and dips, are left out.", "A reflectance is a flat surface's at normal incidence, and the colour is that of its mirror reflection in daylight. They and ε are means over polarisations. The film is free-standing and has that mean ε, and the sunlight is AM1.5G. The sphere is far smaller than the wavelength, and a value for a range is a mean over photon energy.", "r²SCAN puts the filled d bands of Au too high, so any transitions from them begin too low, in a true metal by some tenths of an eV. r²SCAN misplaces the f levels of La, so the transitions from or to them are unreliable.", "The lowest plasmon is taken as the first energy at which ε₁ rises through zero with an ε₂ under 2, or under 5 if that zero is sharp. The strongest peak of energy loss can lie far higher. Over 8 eV ε₁ often grazes zero, so the plasmon can be many eV wide, and another zero could have counted. Its energy hasn't been tested against measurement."], "values": {"unscreened_plasma_energy_of_free_electrons_eV": 5.26, "least_unscreened_plasma_energy_over_polarisations_eV": 4.4, "polarisation_of_plasmon_and_onset": "along a", "lowest_plasmon_eV": 11.59, "interband_onset_eV": null, "reflectance_percent": {"450 nm": 50, "550 nm": 65, "633 nm": 64, "650 nm": 65}, "permittivity_at_633_nm": {"ε1": -8.4, "ε2": 15}, "interband_ε2": {"0.5 eV": 111, "0.75 eV": 44, "1 eV": 31, "1.25 eV": 21, "1.5 eV": 20, "2 eV": 15, "3 eV": 9.0, "5 eV": 5.2}, "plasmonic_quality_−ε1/ε2_at_633_nm": 0.55, "colour_CIELAB": {"L*": 84, "a*": -4, "b*": 11, "C*": 11}, "sunlight_absorbed_by_an_opaque_piece_percent": 32, "daylight_through_a_10_nm_film_percent": 30, "width_of_hyperbolic_range_eV": 0.0, "absorption_of_a_small_sphere_in_water_um2_per_um3": {"400 to 700 nm": 23, "700 to 1350 nm": 4.9}, "mean_interband_ε2_from_800_to_2500_nm": 38}, "structure": {"cell": {"a": 4.134, "b": 4.24, "c": 12.175}, "sites": [["La", "2a", 0, 0, 0], ["Mg", "2b", 0, 0.5, 0.2496], ["Au", "2a", 0, 0, 0.6058], ["Zn", "2a", 0, 0, 0.388], ["Zn", "2b", 0, 0.5, 0.7537]], "relaxed_in": "r²SCAN", "starting_structure": "a calculated one from the Alexandria database"}, "ground_state": {"method": "r²SCAN", "program": "dft", "energy_above_hull_meV_per_atom": 46, "magnetic_order": "none"}, "notes_on_the_results": {"notes": ["The free electrons' plasma energy is 5.26 eV (5.8 along a, 5.5 along b and 4.4 along c). The plasmon is given for light polarised along a, where the crystal conducts best. With the transitions between bands, the lowest plasmon lies at 11.59 eV, where that polarisation's ε₁ rises through zero and ε₂, with the free electrons' part, is 0.75.", "Up to 8 eV, the mean ε₂ of the transitions between bands has a local peak of 11 at 3.5 eV. For light polarised along a, the ε₂ of the transitions between bands is already over 1 at 0.3 eV, the lowest energy that is looked at, so no onset is given. A clear window, in which it stays under 1 just above the plasmon, is looked for only where the plasmon lies under 5 eV.", "At 633 nm, by axis, ε is −12 + 12i along a, −9.9 + 13i along b and −3.3 + 20i along c. Depending on the polarisation, it reflects 70% along a, 66% along b and 57% along c, a contrast of 13 points.", "The absorption of a small sphere of it in water has no strong, clear peak between 0.5 and 5 eV, but rises to 93 μm² per μm³ by 5 eV. The sphere's plasmon needs ε₁ near −3.5 and a small ε₂.", "From 3.07 eV to 3.50 eV, ε₁ is negative for one polarisation and positive for another. But to count as hyperbolic it has to be larger in size than ε₂ in both, and no such range is 0.05 eV wide. Within that stretch it comes nearest at 3.36 eV, where ε is −4.1 + 8.5i along a, −3.4 + 9.7i along b and 2.9 + 11i along c."]}, "run_times": {"this_property": ["r²SCAN single point with independent-particle optics (5 atoms, 540 k-points, 270-point k-mesh for the optics, 77 bands, k·p interpolation between the k-points): 50 s on 4 vCPUs (AMD EPYC)."]}}